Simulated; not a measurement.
{"property": "adsorption energy", "adsorbate": "SiMe3(NHSiMe3)", "adsorbate_name": "hexamethyldisilazane", "adsorbate_formula": "C6H19NSi2", "surface": "Ru(0001), with a quarter layer of O in hcp hollows (2×2)", "series": ["Adsorption of trimethylsilyl compounds, Me3SiX, on Ru(0001), with a quarter layer of O in hcp hollows (2×2), changing the group X", "Adsorption of SiMe3(NHSiMe3) on metals with adsorbed O, changing the metal, with its usual cover of O", "Adsorption of SiMe3(NHSiMe3) on the metals, nitrides and oxides that meet in selective deposition, changing the surface", "Adsorption of SiMe3(NHSiMe3) on Ru(0001), changing how the surface is ended"], "definition": "The energy of the slab with one adsorbate, less those of the relaxed clean slab and the free adsorbate, so that a negative one means binding. It has no zero-point, thermal or spin–orbit term.", "method": "Plane-wave PAW DFT, with a dipole correction and Gaussian smearing of 0.2 eV, extrapolated to none. r²SCAN+rVV10 relaxed the slabs at a cutoff of 570 eV with a shifted 2×2 mesh, and their energies are single points with a shifted 3×3 mesh. rev-vdW-DF2 and vdW-DF2 each relaxed the lowest structure and its references again, with no search of its own (so a looser form may be lower in it) and with the slab scaled to its own lattice, at 510 eV (570 for vdW-DF2). The free adsorbate is in a box, at Γ with 0.01 eV of smearing, relaxed from a conformer that the learned potential OrbMol chose. The DFT code's cutoffs are the middle of a smooth edge, and its single points have its search for lower electronic states. The slab's runs have no spin.", "slab": "The slab was cut from the bulk crystal, with 4 atomic layers. The lowest 2 are held at the bulk's places. Its cell has 64 Ru and 4 O, and one adsorbate on one side, which is 0.99 per nm².", "search": "The learned potential PET-MAD with D3 and another learned potential proposed poses from 240 starts and 48 further moves. DFT took a few steps in 10 trials, and went on to relax 4. The search was for the whole molecule, and didn't look for its reactions, whose products may lie much lower. Starts were put in contact, so a barrier may lie between the gas and a structure here.", "known_errors": "This sort of face wasn't checked against measurements. On others r²SCAN+rVV10 mostly bound small adsorbates too strongly, with mean errors of 23% for atoms, radicals and CO on bare metals, 31% for other molecules there and 41% on bare conducting compounds. Against the RPA on its own structures, on Cu, Ru, Mo and TiN, r²SCAN+rVV10 bound molecules more strongly by 0.42 eV on average (44%, in 38 cases), and atoms and radicals by 0.45 eV (12%, in 17). rev-vdW-DF2 did so by 21% and 13%. In 70 random cases, two searches that were at least as thorough as this one differed by over 0.05 eV in five (by up to 1.2 eV, or about 50%), and in a sixth only one of them found a minimum with the molecule whole. So a lower structure is missed in a few per cent or more. In 25 cases, 1.3 to 2 times the area moved the energy by 0.02 eV on average (1%), and 0.19 at most. On ten metallic faces two more held layers moved CO's and O's energies by 0.06 eV on average (2%), and by 0.13 at most.", "adsorption_energy_eV": {"r²SCAN+rVV10": -1.4, "rev-vdW-DF2": -1.11, "vdW-DF2": -0.84}, "agreement": "The 3 functionals agree on the sign. They span 0.56 eV, or 40% of r²SCAN+rVV10's value.", "log10_of_the_desorption_rate_per_s": {"about": "Only an estimate, which takes the binding energy for the barrier. Its prefactor of 1e16 per second is assumed, and could be off by two or three powers of ten. Each 0.1 eV of error in the energy is about another, and r²SCAN+rVV10 mostly binds too strongly, so the true rate is probably higher, and may lie outside the range. A reaction may come first.", "150 °C": {"r²SCAN+rVV10": -1, "range_over_the_functionals": [-1, 6]}, "300 °C": {"r²SCAN+rVV10": 4, "range_over_the_functionals": [4, 9]}}, "in_r²SCAN+rVV10": {"geometry": {"about": "A bond here is a distance within 0.4 Å of the sum of two covalent radii, or 0.3 Å with H.", "binding": "2 of its H are each bonded to 1 Ru of the surface.", "bonds_to_the_surface": {"adsorbate H (which had bonds to 1 C) to surface Ru": {"ang": [2.03, 2.04], "bond_index_ICOBI": [0.06, 0.06]}}, "height_of_its_lowest_C_over_the_outermost_O_ang": 1.53, "its_most_changed_bonds_free_and_adsorbed_ang": {"C–H": [[1.093, 1.12], [1.093, 1.119], [1.092, 1.091], [1.092, 1.091]], "Si–C": [[1.869, 1.894], [1.869, 1.888], [1.872, 1.862], [1.871, 1.865]]}, "largest_move_in_the_slab_but_for_H_ang": {"Ru": 0.04}, "shortest_distance_to_its_periodic_images_ang": 3.41}, "parts_of_the_energy_eV": {"straining_the_slab": 0.04, "straining_the_adsorbate": 0.19, "between_its_periodic_images_without_the_slab": -0.02, "joining_the_two_in_those_shapes": -1.61}, "rVV10's_term_within_the_whole_eV": -0.81, "bader_charges_e": {"net_on_the_adsorbate's_atoms": 0.13, "at_its_closest_bonds_before_and_after": {"adsorbate H (which had bonds to 1 C)": [-0.01, -0.03], "surface Ru": [-0.01, 0.04]}}, "dipole_of_the_free_adsorbate_debye": 0.47, "work_function_clean_and_covered_eV": [5.29, 4.29], "d_band_centre_of_the_clean_site_from_the_fermi_level_eV": {"Ru": -1.64}, "other_relaxed_structures": [{"binding": "2 of its H are each bonded to 1 Ru of the surface. It donates 1 hydrogen bond.", "closest_bonds": ["adsorbate H (which had bonds to 1 C) to surface Ru, 2.02 Å", "adsorbate H (which had bonds to 1 C) to surface Ru, 2.03 Å"], "energy_from_the_same_zero_eV": -1.4}], "structure": {"about": "In Å, from the slab's nearest atom, with z along the outward normal.", "cell_ang": [[10.788, 0.0, 0.0], [-5.394, 9.343, 0.0], [0.0, 0.0, 31.0]], "adsorbate": ["Si 2.74 3.39 4.14", "C 4.54 3.08 4.48", "H 5.02 2.61 3.62", "H 5.08 4.02 4.67", "H 4.67 2.43 5.34", "C 2.61 4.66 2.73", "H 3.17 4.14 1.92", "H 3.09 5.61 2.95", "H 1.56 4.82 2.48", "C 1.88 4.14 5.62", "H 1.79 3.43 6.44", "H 0.88 4.51 5.37", "H 2.46 4.99 5.98", "C 0.03 -0.03 2.72", "Si 0.48 1.15 4.12", "C 0.65 0.12 5.67", "C -0.89 2.40 4.35", "N 1.97 1.91 3.68", "H -0.25 0.67 1.90", "H -0.84 -0.65 2.95", "H 0.88 -0.66 2.48", "H 1.41 -0.66 5.54", "H 0.95 0.73 6.52", "H -0.29 -0.37 5.93", "H -1.86 1.88 4.32", "H -0.89 3.14 3.55", "H -0.83 2.91 5.31", "H 2.55 1.34 3.07"], "nearest_atoms_of_the_slab": ["Ru 0.00 0.00 0.00", "Ru 2.70 4.67 0.00", "O 2.70 -1.56 1.20", "O 5.40 3.11 1.20", "O 0.00 3.12 1.18", "O -2.69 -1.56 1.19", "Ru -1.43 2.31 0.04", "Ru 3.98 2.28 0.04", "Ru -0.01 4.76 0.04", "Ru 5.41 4.76 0.05", "Ru 1.44 2.29 0.05", "Ru 1.28 -2.39 0.05", "Ru -2.71 0.09 0.05", "Ru 2.71 0.08 0.05", "Ru 1.27 6.97 0.05", "Ru 4.13 6.96 0.05"]}}, "as_the_other_functionals_relaxed_it": {"rev-vdW-DF2": {"lattice_longer_by_percent": 0.5, "bond_from_its_H_to_Ru_ang": 2.04}, "vdW-DF2": {"lattice_longer_by_percent": 3.6, "binding": "Its H is near enough to the surface's Ru for a long or partial bond.", "distance_from_its_H_to_Ru_ang": 2.3}}, "orbital_levels_from_the_vacuum_eV": {"about": "An empty level within 1.2 eV of the vacuum is left out.", "r²SCAN+rVV10": {"free_adsorbate": {"highest_filled": -5.75}}}, "runs_below": "They are those on the slab with its adsorbate, and any that ran out of memory. The references' had like inputs, and are left out with their warnings. The first steps were stopped after six on purpose, which the DFT code can call a failure.", "run_times": ["run in the DFT code that needed more memory, 2 runs: 43 to 379 s each on 8 vCPUs (AMD EPYC).", "relaxations with a learned potential, and not DFT (96 atoms): 38 s on one shared H100.", "search for poses with the learned potential PET-MAD-S 1.6.0 and D3 (96 atoms): 1,608 s on 16 vCPUs (AMD EPYC).", "r²SCAN+rVV10 first steps from several poses in the DFT code, 3 runs (96 atoms): 451 to 1,095 s each on 8 vCPUs (AMD EPYC).", "r²SCAN+rVV10 relaxation, 2 runs (96 atoms): 444 to 582 s each on 8 vCPUs (AMD EPYC, Intel Xeon).", "r²SCAN+rVV10 single point (96 atoms): 408 s on 16 vCPUs (AMD EPYC).", "r²SCAN+rVV10 single point, 2 runs (96 atoms): 548 to 1,222 s each on 8 vCPUs (Intel Xeon).", "rev-vdW-DF2 relaxation (96 atoms): 440 s on 8 vCPUs (AMD EPYC).", "rev-vdW-DF2 single point (96 atoms): 131 s on 8 vCPUs (AMD EPYC).", "vdW-DF2 relaxation (96 atoms): 380 s on 8 vCPUs (AMD EPYC).", "vdW-DF2 single point (96 atoms): 59 s on 16 vCPUs (AMD EPYC)."]}